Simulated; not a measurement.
{"material": "amorphous Si₃N₄ on SiGe₃", "family": "amorphous insulators on silicon, germanium and other cubic channels", "design": {"channel": "SiGe3", "host": "Si", "guest": null, "share": 0.4, "nitrogen": 1}, "what": "one periodic stack of amorphous Si₃N₄ and SiGe₃(001), with two interfaces", "formula": "Ge64N104Si94", "method": "A stack is periodic, with two abrupt interfaces on SiGe₃(001), and has no native oxide, interlayer, hydrogen or fixed charge. The insulator has just enough extra anions to take the electrons of the faces' cut bonds. The channel is an unstrained, ordered cell of eight atoms, and not a random alloy. The insulator was melted and quenched between the faces by the learned potential PET-MAD, with every mass set to 25 u, under restraints that keep the channel whole, its back bonds free of anions, the anions apart and the film unpolarised. Then r²SCAN relaxed it for up to about eight steps at one k-point, with the channel's inner planes held, and lined up the two sides by the potentials at their atoms. The insulator's edges are medians over 4 cells of the glass alone, which PET-MAD quenched and r²SCAN relaxed. They are from PBE0 with 1/ε∞ of exact exchange, in one snapshot of PET-MAD's zero-point and 300 K vibrations. The channel's edges are HSE06's at r²SCAN's lattice, with the valence edge raised as spin–orbit coupling raises r²SCAN's. The code is our DFT code, but for the channel's lattice and spin–orbit shift and the glass's ε∞, which are VASP's.", "check_against_measurements": {"summary": "This method failed its check, against internal photoemission from one group on 12 channels and photoemission from seven groups on silicon. Between channels, a change in the insulator's conduction edge over the channel's valence edge was 0.68 eV off (root mean square), where 0.5 was allowed and predicting no change gives 0.70. A change of insulator was 0.69 eV off for electrons, against 0.64, and 0.87 for holes, against 0.92. Without silica, both were about twice as far off as predicting no change. Against internal photoemission, the conduction edges of insulators other than silica lay 0.5 eV too low on silicon, on average, and 0.5 eV too high on germanium. Barriers for holes were 0.7 eV too high on average, and Al₂O₃'s and HfO₂'s on silicon 0.9 to 2.3 eV too high. Nine of the alloy channels weren't compared, SiGe among them. The channel's gap, which the barrier for electrons subtracts, is unchecked, as are the density, the permittivity and the bonds.", "properties": {}}, "caveats": ["The potential feels no long-range field, and it sets where the ions near the interface end up, and so the interface's dipole. Melting eight pairs again in r²SCAN moved their mean barriers by up to 0.7 eV, and the standard errors leave that out.", "A stack has a gap if r²SCAN gives it over 0.3 eV at its one k-point. The others are averaged in, and the mean is unsound if they are the majority.", "By our own rule, a cell is partly crystallised if its cations' strongest Bragg peak is over half a perfect crystal's. Glassy ones have 0.15 to 0.4 of it, and some lie between.", "The hybrid's gaps of these glasses can miss those of real films by about 2 eV either way. Silica's is 9.9 eV against a measured 8.9 (Afanas'ev and Stesmans, 2000)."], "this_stack": {"electron_barrier_ev": null, "hole_barrier_ev": null, "r2scan_gap_at_one_k_point_ev": 0.111}, "mean_of_all_stacks": {"electron_barrier_ev": null, "hole_barrier_ev": null, "percent_with_a_gap": 0.0}, "partly_crystallised": false, "strongest_bragg_peak_of_the_cations": 0.134, "mean_atom_of_the_channel_faces": {"bonds_to_insulator_anions": 1.875, "bonds_to_insulator_cations": 0.438, "bonds_along_the_face": 0.0, "share_with_under_four_bonds": 0.125}, "largest_force_left_ev_angstrom": 0.118, "quench_ps": 13.8, "structure_from_learned_potential": {"lattice_angstrom": [[11.229, 0.0, 0.0], [0.0, 11.229, 0.0], [0.0, 0.0, 32.031]], "sites_fractional": [["Ge", 0.9807, 0.0092, 0.4316], ["Ge", 0.2705, 0.3477, 0.4718], ["Ge", 0.0075, 0.5313, 0.4324], ["Ge", 0.2406, 0.7311, 0.4436], ["Ge", 0.5303, 0.0238, 0.4287], ["Ge", 0.7381, 0.2389, 0.441], ["Ge", 0.4932, 0.5383, 0.4481], ["Ge", 0.7651, 0.7713, 0.4267], ["Ge", 0.3638, 0.1526, 0.4028], ["Ge", 0.3701, 0.629, 0.3923], ["Ge", 0.8701, 0.1448, 0.3886], ["Ge", 0.8747, 0.6317, 0.3849], ["Si", 0.1403, 0.3828, 0.4004], ["Si", 0.1423, 0.8907, 0.3991], ["Si", 0.6197, 0.3864, 0.4011], ["Si", 0.6324, 0.8853, 0.3844], ["Si", 0.2611, 0.011, 0.3541], ["Si", 0.2483, 0.4987, 0.3512], ["Si", 0.7569, 0.0084, 0.3468], ["Si", 0.7447, 0.4955, 0.3519], ["Ge", 0.0137, 0.2648, 0.3523], ["Ge", 0.0149, 0.764, 0.3512], ["Ge", 0.5017, 0.2559, 0.3544], ["Ge", 0.5004, 0.7535, 0.3495], ["Ge", 0.1264, 0.1236, 0.3068], ["Ge", 0.3736, 0.3764, 0.3068], ["Ge", 0.1264, 0.6236, 0.3068], ["Ge", 0.3736, 0.8764, 0.3068], ["Ge", 0.6264, 0.1236, 0.3068], ["Ge", 0.8736, 0.3764, 0.3068], ["Ge", 0.6264, 0.6236, 0.3068], ["Ge", 0.8736, 0.8764, 0.3068], ["Ge", 0.0014, 0.9986, 0.262], ["Ge", 0.2486, 0.2514, 0.262], ["Ge", 0.0014, 0.4986, 0.262], ["Ge", 0.2486, 0.7514, 0.262], ["Ge", 0.5014, 0.9986, 0.262], ["Ge", 0.7486, 0.2514, 0.262], ["Ge", 0.5014, 0.4986, 0.262], ["Ge", 0.7486, 0.7514, 0.262], ["Ge", 0.3736, 0.1236, 0.2181], ["Ge", 0.3736, 0.6236, 0.2181], ["Ge", 0.8736, 0.1236, 0.2181], ["Ge", 0.8736, 0.6236, 0.2181], ["Si", 0.1264, 0.3764, 0.2181], ["Si", 0.1264, 0.8764, 0.2181], ["Si", 0.6264, 0.3764, 0.2181], ["Si", 0.6264, 0.8764, 0.2181], ["Si", 0.2486, 0.9986, 0.1753], ["Si", 0.2486, 0.4986, 0.1753], ["Si", 0.7486, 0.9986, 0.1753], ["Si", 0.7486, 0.4986, 0.1753], ["Ge", 0.0014, 0.2514, 0.1753], ["Ge", 0.0014, 0.7514, 0.1753], ["Ge", 0.5014, 0.2514, 0.1753], ["Ge", 0.5014, 0.7514, 0.1753], ["Ge", 0.1264, 0.1236, 0.1315], ["Ge", 0.3736, 0.3764, 0.1315], ["Ge", 0.1264, 0.6236, 0.1315], ["Ge", 0.3736, 0.8764, 0.1315], ["Ge", 0.6264, 0.1236, 0.1315], ["Ge", 0.8736, 0.3764, 0.1315], ["Ge", 0.6264, 0.6236, 0.1315], ["Ge", 0.8736, 0.8764, 0.1315], ["Ge", 0.0016, 0.9942, 0.0855], ["Ge", 0.2471, 0.2476, 0.0857], ["Ge", 0.0019, 0.4929, 0.0832], ["Ge", 0.251, 0.7484, 0.0856], ["Ge", 0.509, 0.9948, 0.084], ["Ge", 0.7536, 0.2483, 0.087], ["Ge", 0.4905, 0.5106, 0.09], ["Ge", 0.7523, 0.7555, 0.0838], ["Ge", 0.3761, 0.1198, 0.0427], ["Ge", 0.367, 0.6185, 0.0389], ["Ge", 0.879, 0.1219, 0.0409], ["Ge", 0.8675, 0.6169, 0.0401], ["Si", 0.1246, 0.3626, 0.0369], ["Si", 0.1239, 0.8652, 0.042], ["Si", 0.6212, 0.3853, 0.0544], ["Si", 0.6426, 0.8863, 0.0355], ["Si", 0.2374, 0.0032, 0.0027], ["Si", 0.2275, 0.4962, 0.9932], ["Si", 0.7652, 0.0234, 0.9876], ["Si", 0.7182, 0.5025, 0.0042], ["Ge", 0.0214, 0.2096, 0.989], ["Ge", 0.0198, 0.7132, 0.9962], ["Ge", 0.4542, 0.3108, 0.0173], ["Ge", 0.5301, 0.7295, 0.0008], ["N", 0.0731, 0.9607, 0.8975], ["N", 0.9207, 0.5263, 0.4831], ["Si", 0.4199, 0.3607, 0.6935], ["N", 0.2547, 0.6953, 0.558], ["Si", 0.4124, 0.0676, 0.563], ["N", 0.9279, 0.9095, 0.818], ["N", 0.2377, 0.1133, 0.8897], ["Si", 0.3091, 0.8276, 0.5794], ["Si", 0.7615, 0.4524, 0.7146], ["Si", 0.943, 0.8141, 0.642], ["N", 0.5476, 0.7212, 0.684], ["N", 0.8311, 0.7513, 0.6757], ["N", 0.2161, 0.9036, 0.7284], ["Si", 0.3227, 0.1664, 0.6295], ["Si", 0.3433, 0.607, 0.5222], ["N", 0.037, 0.266, 0.5342], ["Si", 0.906, 0.0559, 0.5966], ["Si", 0.4984, 0.9451, 0.6389], ["N", 0.3005, 0.4493, 0.9488], ["Si", 0.6664, 0.2877, 0.9544], ["N", 0.7719, 0.461, 0.8301], ["Si", 0.8591, 0.3667, 0.9312], ["Si", 0.6278, 0.2174, 0.7252], ["N", 0.1893, 0.549, 0.6276], ["N", 0.469, 0.6109, 0.763], ["N", 0.6364, 0.5733, 0.5977], ["Si", 0.7501, 0.1417, 0.8223], ["Si", 0.1311, 0.6682, 0.9263], ["N", 0.5219, 0.4228, 0.8156], ["Si", 0.8415, 0.2281, 0.675], ["Si", 0.4344, 0.3931, 0.9286], ["N", 0.5576, 0.7695, 0.5396], ["N", 0.5238, 0.3247, 0.9641], ["Si", 0.0216, 0.4062, 0.5628], ["Si", 0.6786, 0.8083, 0.6877], ["Si", 0.3644, 0.8933, 0.8317], ["N", 0.6829, 0.4851, 0.5242], ["Si", 0.1725, 0.5938, 0.6788], ["N", 0.8802, 0.7196, 0.7614], ["N", 0.444, 0.788, 0.6135], ["Si", 0.6343, 0.0178, 0.5022], ["N", 0.2273, 0.9703, 0.817], ["N", 0.1473, 0.4454, 0.6931], ["N", 0.9632, 0.2626, 0.7021], ["Si", 0.4959, 0.7317, 0.7979], ["N", 0.8625, 0.1542, 0.7851], ["N", 0.3042, 0.0983, 0.7439], ["N", 0.6915, 0.9997, 0.8142], ["Si", 0.5081, 0.2858, 0.841], ["N", 0.2911, 0.9453, 0.9565], ["N", 0.0338, 0.4392, 0.8308], ["N", 0.7482, 0.9132, 0.5142], ["N", 0.8686, 0.0987, 0.6453], ["Si", 0.6651, 0.1823, 0.573], ["N", 0.9807, 0.7886, 0.5184], ["N", 0.4637, 0.4991, 0.6851], ["N", 0.8278, 0.2877, 0.4873], ["Si", 0.9656, 0.0478, 0.8009], ["Si", 0.8933, 0.9061, 0.495], ["N", 0.0051, 0.7085, 0.6047], ["Si", 0.1847, 0.0304, 0.9299], ["N", 0.6727, 0.8511, 0.7404], ["Si", 0.3112, 0.2218, 0.864], ["Si", 0.7338, 0.4731, 0.8828], ["N", 0.7803, 0.3828, 0.9785], ["N", 0.4275, 0.2976, 0.8873], ["N", 0.402, 0.1894, 0.8209], ["N", 0.3202, 0.3111, 0.6515], ["Si", 0.4105, 0.4714, 0.7818], ["N", 0.3702, 0.9283, 0.5435], ["N", 0.0514, 0.1403, 0.8333], ["N", 0.11, 0.7236, 0.8005], ["N", 0.8705, 0.4429, 0.5624], ["N", 0.0815, 0.5454, 0.5465], ["Si", 0.7633, 0.5582, 0.5673], ["N", 0.2786, 0.7171, 0.9301], ["Si", 0.0782, 0.29, 0.8196], ["Si", 0.5718, 0.6372, 0.9285], ["Si", 0.7989, 0.9467, 0.8479], ["N", 0.5648, 0.0984, 0.5426], ["N", 0.8728, 0.9843, 0.949], ["Si", 0.9425, 0.8804, 0.9162], ["Si", 0.5282, 0.6779, 0.5823], ["N", 0.6544, 0.1076, 0.4579], ["N", 0.5371, 0.2658, 0.6838], ["Si", 0.628, 0.2982, 0.6412], ["N", 0.6594, 0.7196, 0.8134], ["Si", 0.4074, 0.1858, 0.7673], ["N", 0.9544, 0.05, 0.4905], ["Si", 0.1359, 0.6334, 0.5874], ["Si", 0.7277, 0.719, 0.7643], ["N", 0.7122, 0.1398, 0.9553], ["N", 0.8173, 0.0897, 0.8696], ["N", 0.0583, 0.0798, 0.5941], ["Si", 0.9184, 0.7789, 0.5677], ["Si", 0.9128, 0.1833, 0.5162], ["Si", 0.5974, 0.9669, 0.7726], ["N", 0.5056, 0.7709, 0.9444], ["Si", 0.1347, 0.9879, 0.631], ["Si", 0.6961, 0.7642, 0.517], ["N", 0.4764, 0.8873, 0.791], ["N", 0.7935, 0.6998, 0.5537], ["N", 0.108, 0.3365, 0.6025], ["N", 0.6479, 0.9283, 0.6538], ["Si", 0.2382, 0.6672, 0.8099], ["N", 0.0633, 0.3068, 0.7665], ["N", 0.6945, 0.3497, 0.7489], ["N", 0.888, 0.8737, 0.4428], ["Si", 0.669, 0.3848, 0.8007], ["Si", 0.9671, 0.7558, 0.8049], ["N", 0.137, 0.0971, 0.9757], ["Si", 0.3732, 0.8417, 0.9256], ["N", 0.6879, 0.7022, 0.4687], ["N", 0.2704, 0.7131, 0.6835], ["N", 0.8982, 0.6638, 0.8423], ["Si", 0.1298, 0.2025, 0.5738], ["N", 0.2848, 0.1674, 0.575], ["Si", 0.3015, 0.0052, 0.7006], ["Si", 0.9138, 0.5116, 0.8465], ["Si", 0.4066, 0.7661, 0.6696], ["Si", 0.0204, 0.6333, 0.5051], ["Si", 0.5395, 0.5946, 0.7139], ["Si", 0.9153, 0.6585, 0.7137], ["N", 0.5981, 0.3279, 0.5867], ["Si", 0.1456, 0.8102, 0.6962], ["N", 0.2067, 0.3193, 0.8473], ["N", 0.2734, 0.5187, 0.8049], ["N", 0.2127, 0.8826, 0.6097], ["N", 0.6259, 0.602, 0.9784], ["Si", 0.0275, 0.3943, 0.7215], ["Si", 0.8208, 0.43, 0.5092], ["N", 0.0605, 0.6821, 0.7002], ["N", 0.1165, 0.5897, 0.974], ["N", 0.1111, 0.6392, 0.4611], ["N", 0.5217, 0.9377, 0.4779], ["Si", 0.3194, 0.5769, 0.9148], ["N", 0.4134, 0.918, 0.6814], ["N", 0.3959, 0.3387, 0.7483], ["N", 0.1875, 0.5712, 0.8842], ["N", 0.3638, 0.7294, 0.4863], ["N", 0.3607, 0.7364, 0.8255], ["N", 0.6509, 0.2504, 0.827], ["N", 0.3531, 0.4903, 0.4826], ["N", 0.0504, 0.8991, 0.6659], ["N", 0.4491, 0.558, 0.5576], ["N", 0.0489, 0.055, 0.7565], ["Si", 0.1931, 0.0086, 0.7657], ["N", 0.9098, 0.4992, 0.7183], ["Si", 0.9792, 0.1902, 0.7485], ["N", 0.3971, 0.9108, 0.8811], ["N", 0.0081, 0.7566, 0.938], ["N", 0.7566, 0.3614, 0.6657], ["Si", 0.7237, 0.0598, 0.6581], ["Si", 0.8392, 0.1175, 0.9217], ["N", 0.442, 0.0684, 0.6158], ["Si", 0.1932, 0.3991, 0.6417], ["N", 0.6924, 0.5901, 0.7291], ["N", 0.6596, 0.156, 0.6245], ["N", 0.7405, 0.1387, 0.7036], ["N", 0.2291, 0.0803, 0.6602], ["Si", 0.1433, 0.0384, 0.8564], ["Si", 0.4494, 0.8414, 0.5086], ["N", 0.5482, 0.1156, 0.7545], ["N", 0.8865, 0.4823, 0.8994], ["N", 0.6823, 0.6161, 0.8922], ["Si", 0.5745, 0.4641, 0.5633], ["Si", 0.7563, 0.7102, 0.8586], ["N", 0.8198, 0.1403, 0.5584], ["N", 0.8036, 0.8405, 0.8852], ["N", 0.8875, 0.9008, 0.5988], ["N", 0.71, 0.3398, 0.9066], ["N", 0.939, 0.2352, 0.9357], ["Si", 0.1792, 0.4672, 0.8447], ["N", 0.466, 0.5379, 0.9092]]}, "structure_after_r2scan": {"lattice_angstrom": [[11.229, 0.0, 0.0], [0.0, 11.229, 0.0], [0.0, 0.0, 32.031]], "sites_fractional": [["Ge", 0.9693, 0.9961, 0.432], ["Ge", 0.2925, 0.3632, 0.4755], ["Ge", 0.008, 0.5196, 0.434], ["Ge", 0.2363, 0.7253, 0.4447], ["Ge", 0.5241, 0.0204, 0.4301], ["Ge", 0.7342, 0.2317, 0.4419], ["Ge", 0.5294, 0.5624, 0.4488], ["Ge", 0.7525, 0.7601, 0.426], ["Ge", 0.3599, 0.1502, 0.4004], ["Ge", 0.3765, 0.6294, 0.3954], ["Ge", 0.8673, 0.1402, 0.3897], ["Ge", 0.8755, 0.6247, 0.3853], ["Si", 0.142, 0.3729, 0.3987], ["Si", 0.1369, 0.8861, 0.4003], ["Si", 0.6252, 0.3896, 0.4037], ["Si", 0.6264, 0.8835, 0.3842], ["Si", 0.2558, 0.0063, 0.354], ["Si", 0.2524, 0.4982, 0.3524], ["Si", 0.7543, 0.006, 0.3475], ["Si", 0.7449, 0.4928, 0.3514], ["Ge", 0.0107, 0.2606, 0.3517], ["Ge", 0.0127, 0.7612, 0.3519], ["Ge", 0.5022, 0.2589, 0.3553], ["Ge", 0.4976, 0.7518, 0.3488], ["Ge", 0.1264, 0.1236, 0.3068], ["Ge", 0.3736, 0.3764, 0.3068], ["Ge", 0.1264, 0.6236, 0.3068], ["Ge", 0.3736, 0.8764, 0.3068], ["Ge", 0.6264, 0.1236, 0.3068], ["Ge", 0.8736, 0.3764, 0.3068], ["Ge", 0.6264, 0.6236, 0.3068], ["Ge", 0.8736, 0.8764, 0.3068], ["Ge", 0.0014, 0.9986, 0.262], ["Ge", 0.2486, 0.2514, 0.262], ["Ge", 0.0014, 0.4986, 0.262], ["Ge", 0.2486, 0.7514, 0.262], ["Ge", 0.5014, 0.9986, 0.262], ["Ge", 0.7486, 0.2514, 0.262], ["Ge", 0.5014, 0.4986, 0.262], ["Ge", 0.7486, 0.7514, 0.262], ["Ge", 0.3736, 0.1236, 0.2181], ["Ge", 0.3736, 0.6236, 0.2181], ["Ge", 0.8736, 0.1236, 0.2181], ["Ge", 0.8736, 0.6236, 0.2181], ["Si", 0.1264, 0.3764, 0.2181], ["Si", 0.1264, 0.8764, 0.2181], ["Si", 0.6264, 0.3764, 0.2181], ["Si", 0.6264, 0.8764, 0.2181], ["Si", 0.2486, 0.9986, 0.1753], ["Si", 0.2486, 0.4986, 0.1753], ["Si", 0.7486, 0.9986, 0.1753], ["Si", 0.7486, 0.4986, 0.1753], ["Ge", 0.0014, 0.2514, 0.1753], ["Ge", 0.0014, 0.7514, 0.1753], ["Ge", 0.5014, 0.2514, 0.1753], ["Ge", 0.5014, 0.7514, 0.1753], ["Ge", 0.1264, 0.1236, 0.1315], ["Ge", 0.3736, 0.3764, 0.1315], ["Ge", 0.1264, 0.6236, 0.1315], ["Ge", 0.3736, 0.8764, 0.1315], ["Ge", 0.6264, 0.1236, 0.1315], ["Ge", 0.8736, 0.3764, 0.1315], ["Ge", 0.6264, 0.6236, 0.1315], ["Ge", 0.8736, 0.8764, 0.1315], ["Ge", 0.0011, 0.9932, 0.086], ["Ge", 0.244, 0.2512, 0.0863], ["Ge", 0.0005, 0.4922, 0.0839], ["Ge", 0.2517, 0.7459, 0.0862], ["Ge", 0.5091, 0.994, 0.0848], ["Ge", 0.7581, 0.2438, 0.0883], ["Ge", 0.4876, 0.5085, 0.0892], ["Ge", 0.7512, 0.7549, 0.0842], ["Ge", 0.3624, 0.11, 0.0445], ["Ge", 0.3616, 0.615, 0.0379], ["Ge", 0.8746, 0.1148, 0.0406], ["Ge", 0.8629, 0.6127, 0.0408], ["Si", 0.1155, 0.3571, 0.0373], ["Si", 0.1199, 0.8595, 0.0433], ["Si", 0.629, 0.3843, 0.0561], ["Si", 0.637, 0.8809, 0.0352], ["Si", 0.2287, 0.9931, 0.0025], ["Si", 0.2191, 0.4903, 0.9951], ["Si", 0.76, 0.0139, 0.9884], ["Si", 0.7166, 0.4984, 0.0037], ["Ge", 0.0145, 0.2006, 0.989], ["Ge", 0.0141, 0.7082, 0.9971], ["Ge", 0.4883, 0.2687, 0.0208], ["Ge", 0.5247, 0.7238, 0.0009], ["N", 0.0636, 0.9507, 0.8984], ["N", 0.9138, 0.5192, 0.483], ["Si", 0.409, 0.3489, 0.6944], ["N", 0.2472, 0.6861, 0.558], ["Si", 0.4021, 0.0603, 0.5642], ["N", 0.9178, 0.8981, 0.8188], ["N", 0.2287, 0.1016, 0.8901], ["Si", 0.2992, 0.8194, 0.5803], ["Si", 0.7506, 0.4405, 0.7152], ["Si", 0.9314, 0.8018, 0.6421], ["N", 0.5364, 0.71, 0.6848], ["N", 0.8199, 0.7402, 0.6762], ["N", 0.203, 0.8936, 0.7287], ["Si", 0.3121, 0.1564, 0.6304], ["Si", 0.3449, 0.6059, 0.5236], ["N", 0.0268, 0.2545, 0.5353], ["Si", 0.8956, 0.0441, 0.5969], ["Si", 0.4877, 0.9348, 0.64], ["N", 0.2935, 0.4368, 0.9524], ["Si", 0.663, 0.2797, 0.9548], ["N", 0.7631, 0.4498, 0.8302], ["Si", 0.8532, 0.3582, 0.9307], ["Si", 0.6169, 0.206, 0.7261], ["N", 0.1794, 0.5394, 0.6282], ["N", 0.4581, 0.5998, 0.7638], ["N", 0.6317, 0.5668, 0.5984], ["Si", 0.7395, 0.1304, 0.8228], ["Si", 0.123, 0.6559, 0.9272], ["N", 0.5122, 0.4118, 0.817], ["Si", 0.8306, 0.2168, 0.6755], ["Si", 0.4251, 0.38, 0.9312], ["N", 0.5448, 0.7601, 0.5406], ["N", 0.5188, 0.3152, 0.9673], ["Si", 0.0141, 0.3958, 0.5632], ["Si", 0.6678, 0.7973, 0.6882], ["Si", 0.3534, 0.8823, 0.8317], ["N", 0.6739, 0.4761, 0.5244], ["Si", 0.1613, 0.5831, 0.6794], ["N", 0.87, 0.7089, 0.7617], ["N", 0.4338, 0.7801, 0.6147], ["Si", 0.6262, 0.0106, 0.503], ["N", 0.2168, 0.9589, 0.8174], ["N", 0.1362, 0.4348, 0.6936], ["N", 0.9515, 0.2525, 0.7026], ["Si", 0.4862, 0.7206, 0.7985], ["N", 0.8515, 0.1422, 0.7856], ["N", 0.2947, 0.0867, 0.7449], ["N", 0.681, 0.9883, 0.8153], ["Si", 0.4989, 0.275, 0.8423], ["N", 0.2834, 0.9351, 0.9571], ["N", 0.0249, 0.4277, 0.8317], ["N", 0.7355, 0.897, 0.5119], ["N", 0.8576, 0.088, 0.6453], ["Si", 0.6552, 0.1736, 0.5738], ["N", 0.9734, 0.7784, 0.5187], ["N", 0.4533, 0.4871, 0.6861], ["N", 0.8219, 0.2791, 0.4883], ["Si", 0.9553, 0.0361, 0.8012], ["Si", 0.8839, 0.8932, 0.4953], ["N", 0.993, 0.6957, 0.6044], ["Si", 0.1757, 0.0192, 0.9299], ["N", 0.662, 0.8402, 0.7411], ["Si", 0.3023, 0.2113, 0.865], ["Si", 0.7254, 0.4625, 0.8825], ["N", 0.7756, 0.377, 0.9784], ["N", 0.4189, 0.2852, 0.8896], ["N", 0.3929, 0.1791, 0.8223], ["N", 0.3091, 0.3002, 0.6525], ["Si", 0.4009, 0.4597, 0.7828], ["N", 0.3603, 0.9221, 0.5449], ["N", 0.0408, 0.1295, 0.834], ["N", 0.0997, 0.7099, 0.8013], ["N", 0.8629, 0.4342, 0.5624], ["N", 0.0749, 0.5346, 0.5467], ["Si", 0.7562, 0.5494, 0.5673], ["N", 0.2708, 0.7056, 0.9308], ["Si", 0.0693, 0.2789, 0.82], ["Si", 0.5646, 0.6266, 0.9291], ["Si", 0.7887, 0.9352, 0.8486], ["N", 0.5552, 0.09, 0.5434], ["N", 0.865, 0.9743, 0.9498], ["Si", 0.9336, 0.8696, 0.9163], ["Si", 0.5194, 0.6703, 0.5847], ["N", 0.6473, 0.1015, 0.4589], ["N", 0.5252, 0.2532, 0.6846], ["Si", 0.6164, 0.2874, 0.6423], ["N", 0.6492, 0.7085, 0.814], ["Si", 0.398, 0.1748, 0.7683], ["N", 0.9408, 0.0385, 0.4903], ["Si", 0.1283, 0.624, 0.5879], ["Si", 0.7175, 0.7076, 0.7646], ["N", 0.707, 0.1319, 0.9573], ["N", 0.8068, 0.0788, 0.8705], ["N", 0.048, 0.0681, 0.5942], ["Si", 0.9079, 0.7678, 0.5674], ["Si", 0.9034, 0.1723, 0.517], ["Si", 0.5875, 0.9559, 0.7735], ["N", 0.4971, 0.7604, 0.9446], ["Si", 0.1238, 0.9757, 0.6313], ["Si", 0.6797, 0.7507, 0.5167], ["N", 0.4673, 0.8763, 0.7922], ["N", 0.7839, 0.6889, 0.5507], ["N", 0.0985, 0.3266, 0.6031], ["N", 0.6371, 0.9174, 0.6542], ["Si", 0.2302, 0.6561, 0.8079], ["N", 0.0517, 0.2961, 0.7671], ["N", 0.6835, 0.338, 0.7496], ["N", 0.8773, 0.8584, 0.4434], ["Si", 0.659, 0.3734, 0.8015], ["Si", 0.9566, 0.7448, 0.805], ["N", 0.1299, 0.0876, 0.9762], ["Si", 0.3643, 0.8303, 0.9258], ["N", 0.6551, 0.6851, 0.4668], ["N", 0.2596, 0.7017, 0.685], ["N", 0.8885, 0.654, 0.8427], ["Si", 0.1193, 0.1919, 0.5747], ["N", 0.2749, 0.1588, 0.5757], ["Si", 0.2899, 0.9947, 0.7013], ["Si", 0.9048, 0.502, 0.8459], ["Si", 0.3953, 0.756, 0.671], ["Si", 0.0154, 0.6246, 0.5058], ["Si", 0.5287, 0.5832, 0.7147], ["Si", 0.9037, 0.6471, 0.7139], ["N", 0.5889, 0.3195, 0.5875], ["Si", 0.1336, 0.7993, 0.6964], ["N", 0.1965, 0.3078, 0.8488], ["N", 0.264, 0.5074, 0.8064], ["N", 0.1991, 0.8673, 0.6104], ["N", 0.6213, 0.5963, 0.9793], ["Si", 0.0166, 0.3833, 0.7221], ["Si", 0.814, 0.4215, 0.5094], ["N", 0.0494, 0.6709, 0.7006], ["N", 0.1092, 0.5834, 0.9763], ["N", 0.109, 0.6288, 0.4622], ["N", 0.5125, 0.9323, 0.4785], ["Si", 0.3116, 0.5639, 0.9169], ["N", 0.402, 0.9078, 0.6823], ["N", 0.3869, 0.3273, 0.7496], ["N", 0.1777, 0.5522, 0.8881], ["N", 0.3557, 0.7277, 0.4872], ["N", 0.3499, 0.7256, 0.826], ["N", 0.6414, 0.2397, 0.8284], ["N", 0.3851, 0.4946, 0.4832], ["N", 0.0384, 0.8872, 0.666], ["N", 0.4409, 0.5496, 0.561], ["N", 0.0384, 0.0453, 0.757], ["Si", 0.1823, 0.998, 0.7661], ["N", 0.8987, 0.4881, 0.719], ["Si", 0.9675, 0.1793, 0.7489], ["N", 0.386, 0.8997, 0.8814], ["N", 0.0007, 0.7466, 0.9389], ["N", 0.745, 0.35, 0.6666], ["Si", 0.7128, 0.0492, 0.6583], ["Si", 0.8325, 0.1076, 0.922], ["N", 0.4308, 0.0575, 0.6167], ["Si", 0.1834, 0.3891, 0.6424], ["N", 0.6817, 0.5786, 0.7299], ["N", 0.6482, 0.1459, 0.6248], ["N", 0.7291, 0.1277, 0.7037], ["N", 0.2181, 0.0688, 0.6604], ["Si", 0.1331, 0.0278, 0.8566], ["Si", 0.4388, 0.8385, 0.5097], ["N", 0.5384, 0.1046, 0.756], ["N", 0.8782, 0.4731, 0.8991], ["N", 0.6731, 0.6048, 0.8926], ["Si", 0.5668, 0.4565, 0.565], ["Si", 0.7468, 0.7001, 0.8589], ["N", 0.8085, 0.1278, 0.5585], ["N", 0.7946, 0.8298, 0.8864], ["N", 0.8763, 0.8889, 0.5986], ["N", 0.7027, 0.3297, 0.9071], ["N", 0.9317, 0.2261, 0.9363], ["Si", 0.1695, 0.456, 0.8462], ["N", 0.4582, 0.5245, 0.9124]]}, "definitions": "The barrier for holes is the channel's valence edge less the insulator's, and that for electrons is the insulator's conduction edge less the channel's. By our own rule, the glass's valence edge passes over one filled level for every 20 anions, which in oxides usually puts it 0.2 to 0.7 eV under the highest, and with nitrogen can put it further. Its conduction edge passes over up to as many empty levels that are spread over fewer than ten atoms.", "notes_on_the_results": {"why_null": "Most of this design's stacks have no gap, so charge can cross their interfaces and pin the line-up. The mean barriers are left null, as are those of each stack with no gap."}, "run_times": ["r²SCAN and HSE06 on the channel's crystal in our DFT code (8 atoms): 227 s on 16 vCPUs (AMD EPYC).", "melt, quench and vibrations of the glass with PET-MAD, 6 runs (133 atoms): 1,193 to 2,616 s each on 4 vCPUs (AMD EPYC, Intel Xeon).", "r²SCAN relaxation of the glass in our DFT code, 4 runs (133 atoms): 79 to 290 s each on 16 vCPUs (AMD EPYC, Intel Xeon).", "levels of the glass in our DFT code, once with HSE06 and twice with dielectric-dependent PBE0, 4 runs (133 atoms): 159 to 554 s each on 16 vCPUs (AMD EPYC).", "r²SCAN relaxation of the glass in our DFT code, with no result, 2 runs: 426 to 489 s each on 16 vCPUs (AMD EPYC, Intel Xeon).", "melt and quench of the insulator on the channel with PET-MAD, 10 runs (262 atoms): 1,150 to 2,037 s each on 16 vCPUs (AMD EPYC).", "r²SCAN relaxation of the stack in our DFT code, 10 runs (262 atoms): 220 to 588 s each on 16 vCPUs (Intel Xeon)."]}